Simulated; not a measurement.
{"formula": "Sr2ZnPN", "space_group": "P2_1/m", "property": "relaxed structure and formation energy", "method": {"name": "r²SCAN", "program": "dft", "known_error": "On compounds other than oxides and halides in our tests, it missed measured formation enthalpies by 0.06 eV per atom and volumes by 1.6% on average. Its competing phases and elements may have used any of our builds. Put on one zero, their energies agreed within 0.13 meV per atom in nine of ten, but about one magnetic run in fifty ended in another state."}, "notes": ["A learned potential took the relaxation's first steps, and DFT finished it. No distortion of lower symmetry was looked for, except any that an order of spins or orbitals brings, so the crystal may be unstable against one.", "The hull is built from a list of measured and predicted phases of these elements, in the same method. Most of those were relaxed by a learned potential and then loosely by DFT, which in a few left the potential's cell as it was.", "A label such as Sr1 counts that element's sites, in the structure's order.", "The formation energy is relative to fcc Sr (ferromagnetic in r²SCAN, unlike the real metal; the moments lower that metal by about 8 meV per Sr atom), hcp Zn, black P (measured enthalpies usually start from red P or else from white P, which lies higher) and N₂ molecules.", "Our list of phases has no other structure of this formula, so none was compared.", "The gap in r²SCAN is typically 20 to 30% too narrow, by our tests."], "values": {"formation_energy_eV_per_atom": -0.979, "energy_above_hull_meV_per_atom": 0, "cohesive_energy_eV_per_atom": 3.63, "band_gap_eV": 1.2, "gap_is_direct": false, "least_direct_gap_eV": 1.53, "density_g_per_cm3": 4.37, "volume_Å3_per_atom": 21.69, "magnetic_order": "none", "dimensions_of_bonding": 3, "is_polar": false, "nearest_neighbours_Å": {"Zn–N": 1.91, "Zn–P": 2.37, "Sr–N": 2.49}, "neighbours": {"Sr1": "2 N at 2.63 Å (97° apart), 3 Zn (2 at 3.20 and 1 at 3.28 Å) and 3 P (2 at 3.26 and 1 at 3.30 Å) [1 more P at 3.61 Å]", "Sr2": "3 N (1 at 2.49 and 2 at 2.69 Å), 3 Zn (2 at 3.23 and 1 at 3.29 Å) and 2 P at 3.29 Å [1 more P at 3.56 Å]", "Zn": "1 N at 1.91 Å and 2 P at 2.37 Å [ZnNP₂ trigonal plane]", "P": "2 Zn at 2.37 Å (113° apart) and 5 Sr (2 at 3.26, 2 at 3.29 and 1 at 3.30 Å)", "N": "1 Zn at 1.91 Å and 5 Sr (1 at 2.49, 2 at 2.63 and 2 at 2.69 Å)"}, "shortest_distances_of_other_pairs_Å": {"Sr–Sr": 3.56, "Zn–Zn": 3.95}, "lowest_mixture_of_other_formulas": [{"formula": "Sr2PN3", "space_group": "Cmce", "share_of_atoms": 0.36, "formation_energy_eV_per_atom": -1.204, "structure_is_by_analogy": true}, {"formula": "Sr3P2", "space_group": "I-42d", "share_of_atoms": 0.3, "formation_energy_eV_per_atom": -1.259, "structure_is_from": "the Materials Project"}, {"formula": "SrZn5", "space_group": "Pnma", "share_of_atoms": 0.24, "formation_energy_eV_per_atom": -0.26, "structure_is_from": "the Materials Project"}, {"formula": "Sr3PN", "space_group": "Pnma", "share_of_atoms": 0.1, "formation_energy_eV_per_atom": -1.044, "structure_is_from": "our own calculations"}], "energy_above_that_mixture_meV_per_atom": -1}, "structure": {"cell": {"a": 6.794, "b": 3.947, "c": 8.505, "beta": 108}, "sites": [["Sr", "2e", 0.1826, 0.25, 0.3794], ["Sr", "2e", 0.2042, 0.25, 0.966], ["Zn", "2e", 0.5281, 0.25, 0.7475], ["P", "2e", 0.6753, 0.25, 0.3003], ["N", "2e", 0.824, 0.25, 0.8264]], "relaxed_in": "r²SCAN", "before_relaxation": {"source": "a calculated one from the Alexandria database", "space_group": "P2_1/m", "cell": {"a": 6.849, "b": 3.969, "c": 8.559, "beta": 107.99}, "sites": [["Sr", "2e", 0.1815, 0.25, 0.3795], ["Sr", "2e", 0.2039, 0.25, 0.9657], ["Zn", "2e", 0.5277, 0.25, 0.7469], ["P", "2e", 0.6781, 0.25, 0.3011], ["N", "2e", 0.8254, 0.25, 0.8262]]}}, "notes_on_the_results": {"notes": ["Through its 3 P and 2 N, Sr1 shares edges with 8 Sr and 1 Zn, and corners with 4 Sr (Sr–N/P–Sr 150 to 175°) and 6 Zn. Through its 2 P and 3 N, Sr2 shares edges with 8 Sr and 1 Zn, and corners with 4 Sr (Sr–N/P–Sr 150 to 175°) and 5 Zn. Through its 2 P and 1 N, Zn shares edges with 2 Sr, and corners with 11 Sr and 2 Zn (Zn–P–Zn 113°).", "No moments survive from a start with parallel spins.", "The band gap is indirect, from Γ to a point near k = (0.35, 0.5, −0.31). The least direct gap lies at Γ. Here k is in the reciprocal axes of the conventional cell."]}, "run_times": {"relaxation_and_ground_state": ["The learned potential PET-MAD, first guess at the structure, which DFT may not use (10 atoms): 16 s on 4 vCPUs (AMD EPYC).", "r²SCAN single point, 2 runs (10 atoms): 13 s (48 k-points, spin-polarised) and 14 s (168 k-points) on 4 vCPUs (AMD EPYC).", "r²SCAN relaxation (10 atoms, 48 k-points, 4 steps): 14 s on 4 vCPUs (AMD EPYC).", "r²SCAN single point with band energies (10 atoms, 48 k-points, bands at 96 k-points): 7 s on 16 vCPUs (AMD EPYC).", "r²SCAN single point with band energies, 2 runs (10 atoms, 48 k-points): 9 s (bands at 11 k-points) and 12 s (bands at 16 k-points) on 4 vCPUs (AMD EPYC).", "Together these used 7.1 vCPU-minutes."]}}